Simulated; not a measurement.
{"formula": "Zr5CoSb3", "space_group": "P6_3/mcm", "property": "plasma frequency and Fermi velocity", "method": {"name": "r²SCAN", "program": "The DFT code and BoltzTraP2 26.3.1", "known_error": "In our tests on 28 metals, its plasma frequencies missed the measured ones by 13% in the median and were mostly too high, most of all in the magnets Fe and FeSn, at 1.7 and 2.6 times the measured."}, "notes": ["BoltzTraP2 interpolated the bands from 1371 irreducible k-points. The sums over the Fermi surface are at 300 K, without spin–orbit coupling. The plasma frequency is Drude's, unscreened. All electrons are taken to have one mean free path λ, which isn't calculated. Correlations that make electrons heavier are left out.", "These are the figures of the magnetic order that is given, and can change much with that order.", "The remaining notes are on the crystal's structure and ground state.", "r²SCAN puts the magnetic metals Cr, Fe and Co too low in energy beside many of their compounds, so one that has been made can seem unstable, most of all where that element is among its competing phases.", "r²SCAN can give a metal moments that are too large, or that the real one lacks, and can choose the wrong order."], "values": {"plasma_frequency_eV": 2.69, "rms_fermi_velocity_1e5_m_per_s": 3.32, "resistivity_times_mean_free_path_1e-16_ohm_m2": 24.0, "lowest_plasma_frequency_eV": 2.03, "highest_plasma_frequency_eV": 3.67, "resistivity_times_mean_free_path_along_best_axis_1e-16_ohm_m2": 13.8, "resistivity_times_mean_free_path_along_worst_axis_1e-16_ohm_m2": 38.3}, "structure": {"cell": {"a": 8.632, "c": 5.774}, "sites": [["Zr", "4d", "1/3", "2/3", 0], ["Zr", "6g", 0.2537, 0, 0.25], ["Co", "2b", 0, 0, 0], ["Sb", "6g", 0.6097, 0, 0.25]], "relaxed_in": "r²SCAN", "starting_structure": "a calculated one from the Materials Project"}, "ground_state": {"method": "r²SCAN", "program": "dft", "energy_above_hull_meV_per_atom": 17, "magnetic_order": "antiferromagnetic"}, "notes_on_the_results": {"notes": ["The plasma frequency is 2.03 eV in the ab plane and 3.67 along c, with a root mean square of 2.69. On their own k-mesh, these sums have 0.52 states per eV and atom at the Fermi level.", "The resistivity times λ is 38.3 × 10⁻¹⁶ Ω m² in the ab plane and 13.8 along c, with a harmonic mean of 24.0."]}, "run_times": {"this_property": ["r²SCAN single point with band energies, 12 runs (18 atoms, 324 k-points, spin-polarised): from 40 s (bands at 44 k-points) to 2.0 min (bands at 457 k-points) on 16 vCPUs (AMD EPYC), summing to 17 min.", "BoltzTraP2, band interpolation and Boltzmann transport, 5 runs (18 atoms, 22 bands): from 7 s (44 irreducible k-points) to 26 s (1,371 irreducible k-points) on 4 vCPUs (AMD EPYC), summing to 57 s.", "Together these used 4.6 vCPU-hours."]}}